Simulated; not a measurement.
{"formula": "AgAlO2", "space_group": "Pna2_1", "property": "point defect", "of": {"defect": "O vacancy", "site": ["O", "4a", 0.0313, 0.5682, 0.3145]}, "method": {"name": "DD-RSH-CAM supercell at one k-point, with the atoms held where r²SCAN left them after a search in PBEsol, and corrected for its size", "program": "VASP 6.6.1, with our DFT code for the band gap and the permittivities, and pydefect 0.10.1 for the correction", "known_error": "Seven anion vacancies' levels were 0.2 eV from measured ones on average."}, "notes": ["In our tests on nine oxides of Zn, Cd or main-group metals, DD-RSH-CAM's gap was always wider than the measured one, by 0.7 eV on average. So this gap may be too wide, and levels may lie nearer one edge or both than is given.", "The remaining notes are on the crystal's structure and ground state.", "A real form can lie above another if it is made at high pressure or temperature. DFT can also misrank two forms, as r²SCAN puts rutile above anatase, and hcp Co above bcc.", "r²SCAN puts Cu's and Ag's filled d levels too high, so such a compound's gap is typically 0.8 to 1.5 eV too narrow, and can close."], "caution": "Some of these results are doubtful; see the notes after them.", "values": {"host_band_gap_eV": 3.89, "stable_charges": null, "transition_levels": [{"charges": "+2/0", "above_valence_band_eV": null, "below_conduction_band_eV": null}]}, "structure": {"cell": {"a": 5.395, "b": 6.97, "c": 5.417}, "sites": [["Ag", "4a", 0.053, 0.135, 0], ["Al", "4a", 0.0643, 0.6245, -0.0002], ["O", "4a", 0.0313, 0.5682, 0.3145], ["O", "4a", 0.1217, 0.1735, 0.4355]], "relaxed_in": "r²SCAN", "starting_structure": "a measured one from the Crystallography Open Database"}, "ground_state": {"method": "r²SCAN", "program": "our DFT code", "energy_above_hull_meV_per_atom": 83, "magnetic_order": "none"}, "notes_on_the_results": {"notes": ["Charges from +2 to 0 were calculated, in a supercell of 64 atoms whose images lie 10.3 Å apart. There, at one mean-value k-point, away from Γ, VASP relaxed eight defect structures with PBEsol, and then, with r²SCAN, the best at each charge that the defect held. A relaxation stops, often at its first step in the second functional, once it is predicted to gain under 4 meV more in the first or 8 meV in the second, and that gain is counted. One that runs out of steps may have up to 50 meV left. The size correction (after Kumagai and Oba) uses a static permittivity of 7.6 to 9.8 by axis. Of two sites it is on the one that is lowest at a charge of +2, by 0.06 eV in PBEsol. Its other charges were started only there, and on another site its levels may differ.", "VASP then ran DD-RSH-CAM on three of the defect's structures and on the perfect cell, with the atoms held. Those are the states that were stable in r²SCAN or might become so, and the hybrid hasn't tested any other charge. The valence-band top is the perfect cell's highest level, moved by r²SCAN's step from its k-point to the true top, and the gap of 3.9 eV is DD-RSH-CAM's by our DFT code. DD-RSH-CAM's share of exact exchange falls from 100% at short range to 26% at long range, which is the inverse of the crystal's electronic permittivity, and is half way between at 0.3 Å.", "The study in r²SCAN has these doubts. At a charge of +2, but for the move of the valence-band top to HSE06's, holes are bound hardly more deeply than in the perfect crystal, if at all, and may lie on the host. So that charge isn't counted. Whether a charge more positive than 0 is stable isn't known, since that turns on an energy that this method can't give. The hybrid ran only on its structures, so a level beside a charge of +2 isn't settled here either.", "As the Fermi level rises through the gap, the defect's charge seems to go from +2 to 0. (+2/0) isn't settled, and came out 2.40 eV above the valence-band top and 1.49 eV below the conduction-band bottom. It takes more than one electron at once (negative U), and there the charge +1 lies 0.26 eV higher. No negative state was found to be stable in the gap.", "Counting from the valence-band top, the study from r²SCAN's energies, in HSE06's gap of 2.4 eV, has (+2/0) at 1.23 eV. That puts (+2/0) 1.16 eV below HSE06's conduction-band bottom. Not all of that study's levels are settled.", "At a charge of +2, its 2 nearest Al (at first 1.76 Å away) move about 0.6 Å outwards. At a charge of 0, its 2 nearest Al (at first 1.76 Å away) move about 0.05 Å outwards.", "At a charge of +1, DD-RSH-CAM leaves a force of 0.9 eV/Å, net of any in the perfect cell, on an atom of a localised state that misses being stable by 0.26 eV, so that state might gain up to some tenths of an eV by relaxing.", "No run was made at a negative charge, since the search stops where PBEsol shows no level of the defect's own for more electrons, so such a state isn't ruled out.", "The remaining notes are on the crystal's structure and ground state.", "The crystal lies 83 meV per atom above another structure of this formula, a measured one (COD 1509232) in space group P6_3/mmc."]}, "run_times": {"this_property": ["Our DFT code, r²SCAN DFPT permittivity and Born charges with their ground state (16 atoms, 96 k-points, further k-points of its own for the field's response): 37 s on 16 vCPUs (AMD EPYC).", "Our DFT code, RPA@r²SCAN dielectric matrix at one q-point with its ground state (16 atoms, 2 k-points, 850 empty bands, 150 eV screening cutoff): 13 s on 16 vCPUs (AMD EPYC).", "Our DFT code, DD-RSH-CAM single point (16 atoms, 90 k-points): 1.7 min on 16 vCPUs (AMD EPYC).", "Our DFT code, r²SCAN single point (16 atoms, 54 k-points): 9 s on 4 vCPUs (AMD EPYC).", "Our DFT code, HSE06 single point (16 atoms, 90 k-points): 58 s on 16 vCPUs (AMD EPYC).", "Our DFT code, r²SCAN single point with band energies (16 atoms, 108 k-points, bands at 4 k-points): 19 s on 4 vCPUs (AMD EPYC).", "Our DFT code, r²SCAN DFPT Γ-point phonons, permittivity and Born charges with their ground state (16 atoms, 96 k-points, further k-points of its own for the field's response): 84 s on 16 vCPUs (AMD EPYC).", "pydefect, finite-size charge corrections, 9 runs: 2 to 3 s each on 4 vCPUs, summing to 19 s.", "Its runs, timed or not, include those on the perfect crystal, and the semilocal search for the defect's structures."]}}